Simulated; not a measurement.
{"formula": "Rb2LiLuCl6", "space_group": "Fm-3m", "property": "Bader charges", "method": {"name": "r²SCAN+rVV10, with Bader's analysis of the density", "program": "our DFT code", "known_error": "In our tests on over 100 crystals, our DFT code's and VASP's mean charges of an element differed by 0.01 e in the median, and by about 0.3 e at most, in perchlorates, where our DFT code's match a calculation with all the electrons."}, "notes": ["A Bader charge is not an oxidation state: in a salt it's usually smaller, and in an alloy it also counts how the atoms share the space.", "Our own script averages the atoms' charges, and gives any maximum of the density on a bond between two like atoms of a non-metal or metalloid to those atoms.", "The remaining notes are on the crystal's structure and ground state.", "The gap of a halide in r²SCAN+rVV10 is typically 25 to 35% too narrow, by our tests."], "values": {"mean_charges_e": {"Rb": 0.89, "Li": 0.92, "Lu": 2.12, "Cl": -0.8}, "mean_basin_volumes_Å3": {"Rb": 28.2, "Li": 3.6, "Lu": 12.8, "Cl": 31.5}}, "structure": {"cell": {"a": 10.156}, "sites": [["Rb", "8c", 0.25, 0.25, 0.25], ["Li", "4a", 0, 0, 0], ["Lu", "4b", 0.5, 0.5, 0.5], ["Cl", "24e", 0.2481, 0, 0]], "relaxed_in": "r²SCAN+rVV10", "starting_structure": "a calculated one from the Alexandria database"}, "ground_state": {"method": "r²SCAN+rVV10", "program": "our DFT code", "energy_above_hull_meV_per_atom": 0, "magnetic_order": "none"}, "run_times": {"this_property": ["Our DFT code, r²SCAN+rVV10 single point with Bader charges (10 atoms, 6×6×6 k-mesh): 29 s on 4 vCPUs (Intel Xeon)."]}}